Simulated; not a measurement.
{"formula": "Sc2Rh5AuB2", "space_group": "P4/mbm", "property": "Bader charges", "method": {"name": "r²SCAN, with Bader's analysis of the density", "program": "our DFT code", "known_error": "In our tests on over 100 crystals, our DFT code's and VASP's mean charges of an element differed by 0.01 e in the median, and by about 0.3 e at most, in perchlorates, where our DFT code's match a calculation with all the electrons."}, "notes": ["A Bader charge is not an oxidation state: in a salt it's usually smaller, and in an alloy it also counts how the atoms share the space.", "Our own script averages the atoms' charges, and gives any maximum of the density on a bond between two like atoms of a non-metal or metalloid to those atoms.", "Electrons between the atoms, as in an electride, count as an atom's unless the density has a maximum there.", "The values leave out spin–orbit coupling."], "values": {"mean_charges_e": {"Sc": 1.67, "Rh": -0.53, "Au": -0.51, "B": -0.09}, "mean_basin_volumes_Å3": {"Sc": 10.1, "Rh": 16.7, "Au": 18.2, "B": 7.5}}, "structure": {"cell": {"a": 9.365, "c": 3.125}, "sites": [["Sc", "4g", 0.1756, 0.6756, 0], ["Rh", "2c", 0, 0.5, 0.5], ["Rh", "8j", 0.0721, 0.2246, 0.5], ["Au", "2a", 0, 0, 0], ["B", "4g", 0.3757, 0.8757, 0]], "relaxed_in": "r²SCAN", "starting_structure": "a calculated one from the Alexandria database"}, "ground_state": {"method": "r²SCAN", "program": "our DFT code", "energy_above_hull_meV_per_atom": 24, "magnetic_order": "none"}, "run_times": {"this_property": ["Our DFT code, r²SCAN single point with Bader charges (20 atoms, 324 k-points): 27 s on 16 vCPUs (Intel Xeon)."]}}